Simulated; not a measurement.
{"formula": "Co4Zn5", "space_group": "I4/mmm", "property": "electric field gradients and quadrupole couplings", "method": {"name": "r²SCAN", "program": "dft", "known_error": "In our tests on 74 crystals, none a known magnet or with a U, 83 quadrupole couplings lay typically 10% from the measured ones, but small ones can be far off, and in four salts with nearly degenerate d orbitals Fe's Mössbauer splittings were mostly 1.6 to 3 times too large."}, "notes": ["The gradients are for atoms at rest. Vzz is the tensor's principal value of largest size. A coupling is the size of eQVzz/h, for the isotope's tabulated quadrupole moment Q (Stone, IAEA, INDC(NDS)-0833, 2021). A site's number counts its element's sites in the structure's order.", "The gradients are those of the magnetic state, whose order, uneven filling of the orbitals or slight distortion can give a site a gradient or an asymmetry that the structure's symmetry forbids. Where it makes a site's atoms differ, the largest is given. An NQR line leaves out the hyperfine field of that order, which would split it.", "The remaining notes are on the crystal's structure and ground state.", "r²SCAN puts the magnetic metals Cr, Fe and Co too low in energy beside many of their compounds, so one that has been made can seem unstable, most of all where that element is among its competing phases.", "r²SCAN can give a metal moments that are too large, or that the real one lacks, and can choose the wrong order."], "caution": "Some of these results are doubtful; see the notes after them.", "values": {"sites": {"Co": {"Vzz_1e21_V_per_m2": -1.29, "asymmetry": 0.37, "Vzz_axis": "at right angles to c (towards a neighbouring Zn)", "isotope": "59Co", "quadrupole_coupling_size_MHz": 13.1, "highest_NQR_line_MHz": 2.76}, "Zn1": {"Vzz_1e21_V_per_m2": 3.63, "asymmetry": 0.0, "isotope": "67Zn", "quadrupole_coupling_size_MHz": 10.7, "highest_NQR_line_MHz": 3.21}, "Zn2": {"Vzz_1e21_V_per_m2": 2.18, "asymmetry": 0.47, "isotope": "67Zn", "quadrupole_coupling_size_MHz": 6.43, "highest_NQR_line_MHz": 1.85}}}, "structure": {"cell": {"a": 7.737, "c": 3.691}, "sites": [["Co", "8i", 0.3385, 0, 0], ["Zn", "2a", 0, 0, 0], ["Zn", "8h", 0.3298, 0.3298, 0]], "relaxed_in": "r²SCAN", "starting_structure": "a calculated one from the Alexandria database"}, "ground_state": {"method": "r²SCAN", "program": "dft", "energy_above_hull_meV_per_atom": 66, "magnetic_order": "ferromagnetic"}, "notes_on_the_results": {"notes": ["By Löwdin's projections, Co's d orbitals hold 7.91 electrons, and dxy + dx²−y² − (dxz + dyz)/2 − dz² is −0.08, with z along the axis of Vzz. These counts move charge from anions to cations, so they compare only between sites with like neighbours, and to about 0.03 electron. A positive imbalance makes Vzz more positive, but uneven p orbitals, which aren't counted, often outweigh it.", "At Zn1 and Zn2, a coarser mesh of k-points may change the gradient by up to a quarter, or by 0.04 × 10²¹ V/m² where it is small."]}, "run_times": {"this_property": ["r²SCAN single point with electric field gradients, 2 runs (9 atoms, spin-polarised): 51 s (2,187 k-points) and 62 s (3,993 k-points) on 16 vCPUs (AMD EPYC).", "r²SCAN single point (9 atoms, 1,296 k-points, spin-polarised): 40 s on 16 vCPUs (AMD EPYC).", "Together these used 41 vCPU-minutes."]}}